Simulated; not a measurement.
{"property": "migration barrier of a dopant or an impurity", "host": "InP", "host_structure": "zinc-blende", "guest": "H", "defect": "interstitial H", "charge": 1, "unpaired_electrons": 0, "choice_of_charge": "A rough first look in r²SCAN tried the charges +1 and −1. This one was taken as the lowest of those over part of the gap. It needn't be the stable one at a given Fermi level.", "definition": "The highest point of the lowest path that was found on which the guest can travel without end in at least one direction, counted from the defect's lowest form (a form is a relaxed local minimum), at a fixed charge and spin. As for diffusion in equilibrium, the path needn't pass through that form, though a guest that starts there has to get out of it first. The guest may take a host atom's site while that atom stays beside it (within 3.3 Å for the lowest form, unless the path has a lower one, and about 4.7 Å on the way, or 0.3 Å more in the larger cell). It leaves out the energy to form the defect, and any trapping at others.", "method": "Plane-wave PAW DFT in our DFT code, on the host's r²SCAN lattice, with the supercell fixed and all atoms free. Forms were relaxed from many starts and joined by climbing-image elastic bands, in r²SCAN at 420 eV, in 64 sites with 2×2×2 k-points. The search then went on from its low forms and hops in 216 sites with one mean-value k-point. In all it took 82 relaxations and 34 bands in r²SCAN. r²SCAN's barrier is from single points on the deciding structures, at 520 eV with 2×2×2 k-points. HSE06's adds to each of those the change from r²SCAN to HSE06 in the 64-site cell, where both relaxed the forms and the bands. HSE06 had no search of its own. The barrier has no spin polarisation. Single points at 420 eV, with the searches' k-points, then tested the lowest form and the highest saddle against r²SCAN's triplet and, if that lay under 2.5 eV above, against a start with opposite spins. Warnings about magnetism can come from those. A charged cell has a uniform background, and no correction, which would nearly cancel in a barrier. There is no zero-point, thermal, spin–orbit or added dispersion term.", "known_errors": "Against measured barriers of interstitials, r²SCAN missed 13 in covalent semiconductors, mostly silicon, by 0.11 eV on average (at worst 0.75 too low); 5 of H, Li and He in TiO₂, SnO₂ and In₂O₃ by 0.42 eV on average (at worst 1.15 too low); and 10 loosely measured ones, most in nitrides, by 0.43 eV on average (at worst 1.15 too low). HSE06 did about as well. None was of a halogen or in HfO₂, ZrO₂ or Al₂O₃, and a measured barrier can include trapping or be along a harder direction. The search can miss a lower form or path. A second one, with other random starts and twice the effort, moved 3 of 97 barriers by over 0.1 eV. VASP, on the same structures, came within 0.02 eV of 18 r²SCAN barriers of closed-shell defects in hosts with a gap, on average, and 0.11 at worst.", "migration_barrier_eV": {"r2SCAN": 0.91, "HSE06": 1.02}, "r2SCAN_barrier_is_for_travel": "in all three dimensions", "directions": {"about": "These are r²SCAN's as relaxed, and those by extent count from form A. Directions and planes are in the conventional cell, and stand for their equivalents, which together may span more dimensions than one path does. All but the lowest had a lighter search, and so are upper bounds.", "r2SCAN_barriers_by_extent_of_travel_eV": {"in all three dimensions": 0.91}}, "path": {"about": "Structures and energies here are r²SCAN's as relaxed, before the final single points, and energies count from form A. A letter stands for all of a form's copies by symmetry, and a hop may be taken either way. Up to five of the lowest forms are listed, with those on the path. Other atoms than those named may lie well off their sites.", "forms": {"A": {"r2SCAN_energy_eV": 0.0, "is": "H between the sites. Nearest to the guest are 1 P at 1.42 Å."}, "B": {"r2SCAN_energy_eV": 0.27, "is": "H between the sites. Nearest to the guest are 1 P at 1.42 Å."}}, "hops": [{"hop": 1, "between": ["A", "A"], "largest_moves": "H by 2.5 Å and In by 1.0 Å", "r2SCAN_energies_along_it_eV": [0.0, 0.05, 0.32, 0.91, 0.4, 0.19, 0.04, 0.02], "is_the_highest": true}, {"hop": 2, "between": ["A", "A"], "largest_moves": "H by 1.7 Å", "r2SCAN_energies_along_it_eV": [0.0, 0.09, 0.29, 0.14, 0.03, 0.0]}], "a_sequence_of_hops_that_repeats": [1, 2], "at_the_highest_saddle": "Nearest to the guest are 2 P at 1.85 Å and 1 In at 2.10 Å."}, "r2SCAN_as_relaxed_by_sites_in_the_supercell_eV": {"64": 0.91, "216": 0.91, "64, for the larger cell's form and saddle": 0.91}, "structures": {"about": "The cells are the host's r²SCAN ones. The atoms are those within 4.5 Å of the guest, in Å from it, as r²SCAN relaxed them. The saddle needn't lie beside the lowest form.", "space_group": "F-43m (216)", "conventional_cell_ang": [[5.907, 0.0, 0.0], [0.0, 5.907, 0.0], [0.0, 0.0, 5.907]], "supercell_ang": [[0.0, -17.722, 0.0], [-17.722, 0.0, 0.0], [0.0, 0.0, -17.722]], "lowest_form": ["H 0.00 0.00 0.00", "P -0.83 -0.81 -0.82", "In 1.23 1.24 1.23", "In 0.91 -2.16 -2.17", "In -2.17 -2.16 0.92", "In -2.17 0.93 -2.17", "P 2.40 -0.62 2.41", "P 2.40 2.41 -0.63", "P -0.64 2.41 2.40", "P 2.35 -3.55 -0.60", "P -0.61 -3.55 2.36", "P 2.35 -0.59 -3.56", "P -3.57 -0.59 2.36", "P -0.61 2.37 -3.57", "P -3.57 2.37 -0.60", "In 3.85 -2.08 0.85", "In 0.84 -2.08 3.86", "In 3.85 0.86 -2.09", "In -2.09 0.86 3.86", "In 0.84 3.87 -2.09", "In -2.09 3.87 0.85"], "highest_saddle": ["H 0.00 0.00 0.00", "P -1.31 0.15 -1.31", "P 1.31 0.15 1.31", "In 0.00 2.10 0.00", "In -0.05 -1.32 2.96", "In 2.96 -1.32 -0.05", "In -2.96 -1.32 0.05", "In 0.05 -1.32 -2.96", "P -1.49 -2.82 1.49", "P 1.49 -2.82 -1.49", "P -1.56 3.24 1.56", "P 1.56 3.24 -1.56", "In 0.00 -4.27 0.00", "In -2.90 1.67 -2.90", "In 2.90 1.67 2.90"]}, "warnings_in_any_run_including_those_set_aside": {"cutoff_below_recommended": "The cutoff of 420 eV is below the recommended 500 eV.", "neb_end_point": "The last end point is at least 0.264 eV higher than another geometry on the same side of the energy maximum, so the barrier from this end point is underestimated.", "lost_moment": "An atom or the cell lost its initial magnetic moment."}, "run_times": ["a first look at one charge, with several r²SCAN relaxations side by side, in our DFT code (65 atoms): 639 s on 16 vCPUs (AMD EPYC).", "a stretch of the search, which is many r²SCAN relaxations and elastic bands, in our DFT code, 2 runs (65 atoms): 3,980 to 6,220 s each on 16 vCPUs (AMD EPYC).", "r²SCAN single point, in our DFT code, 2 runs (65 atoms): 53 to 56 s each on 16 vCPUs (AMD EPYC).", "a stretch of the search, which is many r²SCAN relaxations and elastic bands, in our DFT code (217 atoms): 2,102 s on 32 vCPUs (AMD EPYC).", "r²SCAN single point, at the higher cutoff and on the finer mesh, in our DFT code, 2 runs (217 atoms): 376 to 424 s each on 16 vCPUs (AMD EPYC).", "relaxations in r²SCAN and then in HSE06, in our DFT code (65 atoms): 227 s on 16 vCPUs (AMD EPYC).", "elastic bands in r²SCAN and then in HSE06, with their ends' relaxations, in our DFT code (65 atoms): 1,048 s on 16 vCPUs (AMD EPYC).", "HSE06 single point, in our DFT code (65 atoms): 184 s on 16 vCPUs (AMD EPYC).", "r²SCAN single points that test a closed shell against spin-polarised states, in our DFT code (217 atoms): 434 s on 32 vCPUs (AMD EPYC).", "r²SCAN and HSE06 single points that test a closed shell against spin-polarised states, in our DFT code, 2 runs (65 atoms): 1,056 to 1,168 s each on 16 vCPUs (AMD EPYC)."]}